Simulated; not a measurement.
{"formula": "CuInTiTe3", "space_group": "Cmcm", "property": "orbital make-up of the electronic states", "method": {"name": "r²SCAN+rVV10, with Löwdin's projections of the states", "program": "our DFT code", "known_error": "In our tests on 61 crystals, our DFT code and VASP agreed within 0.05 eV on a centre and 1 point on a share nine times in ten, but another choice of orbitals often changes a share by 10 to 60% of itself, and typically moves a centre by 0.1 eV, or by 0.3 for an early metal's d and 0.7 for a metal's p."}, "notes": ["Our DFT code projects the states on free atoms' orbitals, made orthogonal by Löwdin's method, and our own script averages over energy, so counts and shares are approximate.", "A shell's centre is the mean energy of the middle 80% of its filled states, over all its element's atoms, and its marks are the means around their 10% and 90% points. Its count includes its share of the bonds, so a formally empty shell has one too.", "Energies are from the Fermi level, and states are counted down to −12 eV, or −17 for In 5s, In 5p, Ti 3d, Te 5s and Te 5p. A shell may have gaps between its marks, so its centre is a mean and needn't be a level. Weight in a distant band can pull a mark far out, and the centre too.", "Densities of states are of both spins, and are converged to about 5%, except beside narrow peaks and in dips. Those at the Fermi level are averaged over about 0.1 eV, so beside a steep edge they take in its tail.", "The rest of the states lies in shells that aren't named, such as most elements' outer s, or in no orbital, as between the atoms. Most metals' empty p shells aren't projected on, so their neighbours' counts and shares take in part of that weight.", "These states are calculated without spin–orbit coupling, which would split In 5p and Te 5p."], "caution": "The crystal's structure or ground state is in some doubt; see the notes after the results.", "values": {"filled_shells": {"Cu 3d": {"electrons_per_atom": 9.8, "centre_eV": -3.19, "lower_mark_eV": -4.2, "upper_mark_eV": -1.8}, "In 5s": {"electrons_per_atom": 1.8, "centre_eV": -4.08, "lower_mark_eV": -6.8, "upper_mark_eV": -1.0}, "In 5p": {"electrons_per_atom": 1.3, "centre_eV": null, "lower_mark_eV": null, "upper_mark_eV": -1.7}, "Ti 3d": {"electrons_per_atom": 2.8, "centre_eV": -2.36, "lower_mark_eV": -5.7, "upper_mark_eV": -0.6}, "Te 5s": {"electrons_per_atom": 1.8, "centre_eV": -11.74, "lower_mark_eV": -12.5, "upper_mark_eV": -8.2}, "Te 5p": {"electrons_per_atom": 4.5, "centre_eV": -3.32, "lower_mark_eV": -5.7, "upper_mark_eV": -1.1}}, "states_at_the_fermi_level_per_eV_per_atom": 0.16, "mean_states_per_eV_per_atom_in_ranges_from_the_fermi_level": {"−1.5 to 0 eV": 0.44, "−0.3 to 0 eV": 0.18, "0 to 0.3 eV": 0.44, "0 to 1.5 eV": 0.76}, "shares_at_the_fermi_level_percent": {"Ti 3d": 50, "Te 5p": 30, "In 5s": 6, "Cu 3d": 4, "In 5p": 4, "Te 5s": 1, "the rest": 4}, "states_at_the_fermi_level_per_eV_per_atom_of_its_element": {"Cu 3d": 0.04, "In 5s": 0.06, "In 5p": 0.037, "Ti 3d": 0.46, "Te 5s": 0.003, "Te 5p": 0.094}}, "structure": {"cell": {"a": 3.95, "b": 14.691, "c": 10.45}, "sites": [["Cu", "4c", 0, 0.4661, 0.25], ["In", "4c", 0, 0.7582, 0.25], ["Ti", "4a", 0, 0, 0], ["Te", "4c", 0, 0.0763, 0.25], ["Te", "8f", 0, 0.3673, 0.0498]], "relaxed_in": "r²SCAN+rVV10", "starting_structure": "a calculated one from the Open Quantum Materials Database"}, "ground_state": {"method": "r²SCAN+rVV10", "program": "our DFT code", "energy_above_hull_meV_per_atom": 83, "magnetic_order": "antiferromagnetic", "kind_of_order_is_decided_in_this_method": false}, "notes_on_the_results": {"notes": ["Part of In 5p lies far down, among the s bands, which pull its lower mark down to −12.1 eV, and can pull its centre too, which comes out at −5.43 eV, so neither is given as a value.", "Within 1.5 eV of the Fermi level the density of states, per eV and atom and averaged over about 0.1 eV, is highest (1.29) at +0.60 eV. It stays above half of that from +0.23 to +1.08 eV. Within 1.5 eV of the Fermi level it is lowest (0.13) at −0.05 eV.", "The remaining notes are on the crystal's structure and ground state.", "The magnetic order is undecided, since the lowest states are too close to rank with confidence. Only some starts reach its moments, and DFT often gives such a metal moments that the real one lacks, so this one's may not be real."]}, "run_times": {"this_property": ["Our DFT code, r²SCAN+rVV10 single point with density of states (12 atoms, 324 k-points, 2,023-point k-mesh for the density of states, spin-polarised): 7.8 min on 16 vCPUs (AMD EPYC)."]}}